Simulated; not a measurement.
{"formula": "C11H8Br2", "space_group": "P-1", "property": "relaxed structure and formation energy", "method": {"name": "r²SCAN+rVV10", "program": "dft", "known_error": "On molecular and organic crystals with hydrogen in our tests, none with a Hubbard U, it put 14 formation energies 0.1 eV per atom below their measured enthalpies, and made volumes 5% too small, on average. Its competing phases and elements may have used any of our builds. Put on one zero, their energies agreed within 0.13 meV per atom in nine of ten, but about one magnetic run in fifty ended in another state."}, "notes": ["The hull is built from a list of measured and predicted phases of these elements, in the same method. Most of those were relaxed by a learned potential and then loosely by DFT, which in a few left the potential's cell as it was.", "The formation energy leaves out zero-point energy, which matters with so much hydrogen.", "The cohesive energy is relative to free atoms, and not to free molecules.", "An organic compound can lie far above the hull and still keep, since its bonds change only over high barriers.", "The groups are judged by their atoms' distances, and leave out bonds to metals.", "A label such as C1 counts that element's sites, in the structure's order.", "The formation energy is relative to graphite, H₂ molecules and solid Br₂.", "Our list of phases has no other structure of this formula, so none was compared.", "In a crystal of molecules, the gap in r²SCAN+rVV10 was typically 35 to 45% narrower than by G₀W₀ in our tests."], "structure": {"cell": {"a": 6.816, "b": 8.274, "c": 8.528, "alpha": 91.63, "beta": 101.11, "gamma": 94.83}, "sites": [["C", "2i", 0.017, 0.146, 0.2693], ["C", "2i", 0.03, 0.2894, 0.8605], ["C", "2i", 0.0388, 0.7819, 0.8788], ["C", "2i", 0.0908, 0.2146, 0.0075], ["C", "2i", 0.1444, 0.6336, 0.1736], ["C", "2i", 0.1928, 0.0735, 0.3056], ["C", "2i", 0.207, 0.5488, 0.3226], ["C", "2i", 0.2184, 0.7052, 0.9157], ["C", "2i", 0.2709, 0.1387, 0.0487], ["C", "2i", 0.2686, 0.6333, 0.0582], ["C", "2i", 0.3206, 0.07, 0.1943], ["H", "2i", 0.0821, 0.8497, 0.6455], ["H", "2i", 0.0839, 0.5031, 0.3778], ["H", "2i", 0.2333, 0.0177, 0.4193], ["H", "2i", 0.304, 0.454, 0.3082], ["H", "2i", 0.3137, 0.7021, 0.8277], ["H", "2i", 0.3699, 0.1349, 0.9638], ["H", "2i", 0.4056, 0.5728, 0.0862], ["H", "2i", 0.4585, 0.0109, 0.2235], ["Br", "2i", 0.1982, 0.2861, 0.7063], ["Br", "2i", 0.3798, 0.6992, 0.4916]], "relaxed_in": "r²SCAN+rVV10", "before_relaxation": {"source": "a measured one from the Crystallography Open Database", "space_group": "P-1", "cell": {"a": 6.907, "b": 8.375, "c": 8.543, "alpha": 92.05, "beta": 101.25, "gamma": 94.01}, "sites": [["C", "2i", 0.0166, 0.1476, 0.2673], ["C", "2i", 0.0267, 0.2903, 0.8597], ["C", "2i", 0.0388, 0.7808, 0.8801], ["C", "2i", 0.0879, 0.2161, 0.007], ["C", "2i", 0.1457, 0.6341, 0.174], ["C", "2i", 0.1903, 0.0753, 0.3032], ["C", "2i", 0.2098, 0.5509, 0.3254], ["C", "2i", 0.2179, 0.7036, 0.9172], ["C", "2i", 0.2671, 0.14, 0.0477], ["C", "2i", 0.2697, 0.6337, 0.0587], ["C", "2i", 0.3167, 0.0713, 0.1926], ["H", "2i", 0.0679, 0.8503, 0.6574], ["H", "2i", 0.0918, 0.5103, 0.3659], ["H", "2i", 0.2257, 0.0278, 0.403], ["H", "2i", 0.2837, 0.4582, 0.3037], ["H", "2i", 0.3024, 0.701, 0.842], ["H", "2i", 0.3537, 0.1365, 0.9741], ["H", "2i", 0.3906, 0.5837, 0.0812], ["H", "2i", 0.437, 0.0208, 0.218], ["Br", "2i", 0.1934, 0.286, 0.7073], ["Br", "2i", 0.3799, 0.6992, 0.489]]}}, "values": {"formation_energy_eV_per_atom": -0.003, "energy_above_hull_meV_per_atom": 139, "cohesive_energy_eV_per_atom": 5.07, "band_gap_eV": 2.53, "gap_is_direct": false, "least_direct_gap_eV": 2.64, "density_g_per_cm3": 2.12, "volume_Å3_per_atom": 11.19, "magnetic_order": "none", "covalent_groups_of_non_metals_per_formula_unit": {"C11H8Br2": 1}, "dimensions_of_bonding": 0, "is_polar": false, "nearest_neighbours_Å": {"C–H": 1.08, "C–C": 1.37, "C–Br": 1.91}, "neighbours": {"C1, C6, C8, C9, C10 and C11": "1 H at 1.08 to 1.09 Å and 2 C at 1.37 to 1.42 Å (C–C–C 120 to 122°)", "C2": "2 C at 1.38 and 1.42 Å (123° apart) and 1 Br at 1.91 Å", "C3, C4 and C5": "3 C at 1.38 to 1.48 Å", "C7": "2 H at 1.08 and 1.09 Å (111° apart), 1 C at 1.48 Å and 1 Br at 2.00 Å (C–C–Br 111°)", "H1, H2, H3, H4, H5, H6, H7 and H8": "1 C at 1.08 to 1.09 Å", "Br1 and Br2": "1 C at 1.91 to 2.00 Å"}, "lowest_mixture_of_other_formulas": [{"formula": "C", "share_of_atoms": 0.452}, {"formula": "CH4", "space_group": "I-43m", "share_of_atoms": 0.357, "formation_energy_eV_per_atom": -0.258, "structure_is_from": "the Materials Project"}, {"formula": "HBr", "space_group": "Cmc2_1", "share_of_atoms": 0.191, "formation_energy_eV_per_atom": -0.264, "structure_is_from": "the Materials Project"}], "energy_above_that_mixture_meV_per_atom": 139}, "measured": ["Measured at 93 K: a = 6.907 Å, b = 8.375 Å, c = 8.543 Å, α = 92.05°, β = 101.25° and γ = 94.01° (Hauptvogel et al., Acta Crystallographica E, 2007; COD 2213253). The relaxed volume is 2.7% smaller. In the measured cell, the relaxed fractional coordinates put every atom but H within 0.04 Å of its measured place, and every H within 0.18 Å. A measured place of H is often rough, above all where it was found with X-rays, which hardly see H and put it too near the atom that it is bonded to.", "Measured: volume 11.50 Å³/atom (93 K, diffraction)."], "notes_on_the_results": {"notes": ["DFT reaches this structure both by itself and after a learned potential has taken the relaxation's first steps. No distortion of lower symmetry was looked for, except any that an order of spins or orbitals brings, so the crystal may be unstable against one.", "The strongest bonds, judged by their lengths, form separate C₁₁H₈Br₂ groups, and the shortest contact between those is H–H at 2.48 Å. Between atoms other than H it is C–C at 3.33 Å.", "No moments survive from a start with parallel spins.", "The band gap is indirect, from the zone-boundary point k = (0, 0.5, −0.5) to the zone-boundary point k = (0, 0.5, 0). The least direct gap lies at the zone-boundary point k = (0, 0.5, 0). Here k is in the reciprocal axes of the conventional cell."]}, "run_times": {"relaxation_and_ground_state": ["The learned potential PET-MAD, first guess at the structure, which DFT may not use (42 atoms): 30 s on 4 vCPUs (AMD EPYC).", "r²SCAN+rVV10 single point, 2 runs (42 atoms, 24 k-points, spin-polarised): 12 s each on 16 vCPUs (AMD EPYC).", "r²SCAN+rVV10 relaxation, 5 runs (42 atoms): from 9 s (24 k-points, 2 steps) to 28 s (24 k-points, 14 steps) on 16 vCPUs (AMD EPYC), summing to 86 s.", "r²SCAN+rVV10 single point with band energies, 2 runs (42 atoms, 24 k-points): 14 s (bands at 67 k-points) and 26 s (bands at 108 k-points) on 16 vCPUs (AMD EPYC).", "Together these used 42 vCPU-minutes."]}}